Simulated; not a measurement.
{"formula": "Fe2ScF9", "space_group": "P-3m1", "property": "phonon spectrum", "method": {"name": "harmonic phonons by finite displacements in r²SCAN+U", "program": "Our DFT code for the forces and phonopy 4.13 for the interpolation, with our own scripts for the force constants and sums", "known_error": "In our tests of r²SCAN, 11 of 136 crystals with a measured structure had an imaginary mode, and in 7 crystals whose lowest mode was at 20i to 73i cm⁻¹, VASP's lay within 9 cm⁻¹ of it."}, "notes": ["The force constants are from frozen waves at 4 distinct wavevectors, on a superlattice that is at least 11 Å across.", "The LO–TO splitting is from Born charges and ε∞ found by perturbation theory in our DFT code with PBEsol+U, on the crystal as relaxed in PBEsol+U, with a U of 3.5 eV on Fe, so the longitudinal modes and the highest frequency are less sure than the rest.", "The optical frequencies at Γ are without the shift of the longitudinal modes.", "The zone's boundary is listed only where a wave doubles the cell.", "The dispersion's lines are in the reciprocal axes of the conventional cell, and run from Γ up to the wave that doubles the primitive cell. A point with * is interpolated, which is least sure for the lowest branches, and can make a real mode imaginary. At ζ = 0 the longitudinal modes have their shift for that direction.", "A negative frequency is an imaginary one.", "The remaining notes are on the crystal's structure and ground state.", "In our tests on five chlorides and bromides, the gap in r²SCAN with a U was up to 1.5 eV too narrow. We have tested no fluoride, whose gap may be several eV too narrow.", "r²SCAN+U can choose the wrong magnetic order, or give one to a crystal that really has none."], "caution": "Some of these results are doubtful; see the notes after them.", "values": {"has_imaginary_modes": true, "most_imaginary_frequency_cm-1": -40, "most_imaginary_at": "A", "highest_frequency_cm-1": 687, "optical_frequencies_at_gamma_cm-1": [60, 70, 70, 71, 84, 84, 150, 150, 151, 204, 204, 204, 231, 231, 234, 243, 243, 245, 316, 316, 327, 327, 331, 357, 452, 452, 479, 479, 500, 501, 501, 661, 667], "highest_longitudinal_frequency_at_gamma_cm-1": 687, "frequencies_at_zone_boundary_cm-1": {"A": [-40, -40, -40, 102, 102, 107, 107, 116, 141, 148, 158, 172, 172, 177, 177, 237, 237, 239, 239, 260, 260, 260, 295, 297, 371, 371, 374, 446, 446, 478, 478, 503, 503, 652, 666, 684], "M": [-39, 100, 110, 111, 112, 124, 124, 127, 158, 164, 172, 175, 175, 178, 199, 201, 206, 213, 230, 232, 253, 254, 264, 347, 366, 389, 390, 447, 468, 477, 489, 493, 501, 630, 651, 657], "L": [62, 68, 73, 79, 110, 114, 119, 124, 156, 177, 178, 184, 185, 186, 188, 200, 208, 213, 233, 234, 235, 245, 324, 336, 339, 362, 423, 453, 473, 480, 493, 496, 497, 591, 655, 657]}, "dispersion_cm-1": {"(ζ, 0, 0)": {"ζ = 0": [0, 0, 0, 60, 70, 70, 71, 84, 84, 150, 150, 151, 204, 204, 231, 231, 234, 243, 243, 245, 270, 316, 316, 327, 327, 331, 357, 452, 454, 479, 479, 500, 501, 661, 667, 672], "ζ = 1/4*": [19, 71, 77, 79, 95, 103, 117, 118, 121, 142, 160, 164, 198, 206, 210, 216, 221, 225, 237, 242, 258, 265, 287, 289, 369, 377, 397, 450, 458, 478, 479, 500, 501, 648, 653, 667], "ζ = 1/2": [-39, 100, 110, 111, 112, 124, 124, 127, 158, 164, 172, 175, 175, 178, 199, 201, 206, 213, 230, 232, 253, 254, 264, 347, 366, 389, 390, 447, 468, 477, 489, 493, 501, 630, 651, 657]}, "(ζ, ζ, 0)": {"ζ = 0": [0, 0, 0, 60, 70, 70, 71, 84, 84, 150, 150, 151, 204, 204, 231, 231, 234, 243, 243, 245, 270, 316, 316, 327, 327, 331, 357, 452, 454, 479, 479, 500, 501, 661, 667, 672], "ζ = 1/3*": [72, 72, 75, 103, 103, 104, 161, 162, 162, 163, 165, 167, 167, 174, 174, 193, 193, 200, 240, 240, 240, 327, 327, 342, 345, 361, 361, 451, 467, 467, 499, 499, 502, 638, 647, 647], "ζ = 1/2": [-39, 100, 110, 111, 112, 124, 124, 127, 158, 164, 172, 175, 175, 178, 199, 201, 206, 213, 230, 232, 253, 254, 264, 347, 366, 389, 390, 447, 468, 477, 489, 493, 501, 630, 651, 657]}, "(0, 0, ζ)": {"ζ = 0": [0, 0, 0, 60, 70, 70, 71, 84, 84, 150, 150, 151, 204, 204, 231, 231, 234, 243, 243, 245, 270, 316, 316, 327, 327, 331, 358, 452, 452, 479, 479, 501, 501, 649, 667, 687], "ζ = 1/4*": [-5, 25, 25, 63, 63, 82, 99, 104, 104, 147, 156, 156, 206, 207, 207, 213, 213, 255, 255, 256, 277, 278, 278, 318, 356, 356, 367, 449, 449, 478, 478, 502, 502, 651, 666, 686], "ζ = 1/2": [-40, -40, -40, 102, 102, 107, 107, 116, 141, 148, 158, 172, 172, 177, 177, 237, 237, 239, 239, 260, 260, 260, 295, 297, 371, 371, 374, 446, 446, 478, 478, 503, 503, 652, 666, 684]}}, "density_of_states": {"bin_width_cm-1": 40, "percent_of_modes": [1, 5, 12, 10, 12, 14, 8, 3, 3, 6, 1, 9, 8, 0, 0, 2, 6, 0], "percent_imaginary": 0.8}, "mean_frequency_cm-1": null, "zero_point_energy_meV_per_atom": null, "vibrational_entropy_J_per_K_mol_atoms": null, "isochoric_heat_capacity_J_per_K_mol_atoms": null}, "structure": {"cell": {"a": 5.535, "c": 6.786}, "sites": [["Fe", "2d", "1/3", "2/3", 0.3394], ["Sc", "1a", 0, 0, 0], ["F", "3f", 0.5, 0, 0.5], ["F", "6i", 0.1702, 0.8298, 0.1729]], "relaxed_in": "r²SCAN+U (U = 2.5 eV on Fe)", "starting_structure": "a calculated one, made by putting other elements into a structure from the Materials Project or the Crystallography Open Database and relaxing it with the learned potential PET-OMat"}, "ground_state": {"method": "r²SCAN+U", "program": "our DFT code", "energy_above_hull_meV_per_atom": 12, "magnetic_order": "antiferromagnetic"}, "notes_on_the_results": {"notes": ["There are imaginary modes at 2 of the 4 wavevectors that were calculated. The lowest calculated mode is 40i cm⁻¹ at A. It has 100% of its kinetic energy on F, and moves the atoms mostly perpendicular to c. F moves furthest. So the crystal would distort at 0 K, unless zero-point motion prevents it. Heat can make such a structure stable, which harmonic phonons can't show.", "The sums over the modes don't count as values, since they need every mode to be real. With every imaginary mode, which is 0.8% of all, taken as a real one of the same size, the sums over the zone give a mean frequency of 282 cm⁻¹, a zero-point energy of 52.4 meV per atom, and at 298 K an entropy of 25.0 and a heat capacity of 20.8 J/(K·mol of atoms). The lowest gap in the spectrum runs from 423 to 446 cm⁻¹.", "The forces are those of its calculated antiferromagnetic order at 0 K."]}, "run_times": {"this_property": ["Our DFT code, r²SCAN+U single point, 13 runs (12 atoms, 4×4×4 k-mesh, spin-polarised): 21 to 29 s each on 4 vCPUs (AMD EPYC), summing to 5.6 min.", "Our DFT code, r²SCAN+U single point, 28 runs (24 atoms, 32 k-points, spin-polarised): 14 to 21 s each on 16 vCPUs (AMD EPYC), summing to 8.1 min.", "Our DFT code, PBEsol+U single point, 2 runs (12 atoms, spin-polarised): 11 s (4×4×4 k-mesh) and 23 s (288 k-points) on 4 vCPUs (AMD EPYC).", "Our DFT code, PBEsol+U relaxation (12 atoms, 4×4×4 k-mesh, spin-polarised, 5 steps): 14 s on 4 vCPUs (AMD EPYC).", "Our DFT code, PBEsol+U single point with band energies, 2 runs (12 atoms, 288 k-points, spin-polarised): 23 s (bands at 7 k-points) and 32 s (bands at 38 k-points) on 4 vCPUs (AMD EPYC).", "Our DFT code, PBEsol+U DFPT permittivity and Born charges with their ground state (12 atoms, 4×4×4 k-mesh, further k-points of its own for the field's response, spin-polarised): 18 s on 16 vCPUs (AMD EPYC).", "phonopy, phonon spectrum and thermal properties from given force constants (12 atoms): 4 s on 4 vCPUs (AMD EPYC).", "phonopy, phonon density of states from given force constants (12 atoms): 3 s on 4 vCPUs (AMD EPYC).", "phonopy, phonon dispersion from given force constants (12 atoms): 2 s on 4 vCPUs (AMD EPYC).", "Together these used 2.7 vCPU-hours."]}}